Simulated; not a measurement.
{"property": "adsorption energy", "adsorbate": "C4F8", "adsorbate_name": "octafluorocyclobutane", "adsorbate_formula": "C4F8", "surface": "a free sheet of graphene", "series": ["Adsorption of the fluorocarbons on a free sheet of graphene, changing the carbon frame", "Adsorption of C4F8 on layered materials, changing the material"], "definition": "The energy of the slab with one adsorbate, less those of the relaxed clean slab and the free adsorbate, so that a negative one means binding. It has no zero-point, thermal or spin–orbit term.", "method": "Plane-wave PAW DFT, with a dipole correction and Gaussian smearing of 0.2 eV, extrapolated to none. r²SCAN+rVV10 relaxed the slabs at a cutoff of 570 eV with a shifted 3×3 mesh. rev-vdW-DF2 and RPBE-D3 are self-consistent single points on those structures, at 510 eV. D3 is the dftd3 library's, with zero damping for RPBE. The free adsorbate is in a box, at Γ with 0.01 eV of smearing, relaxed from a conformer that the learned potential OrbMol chose. The DFT code's cutoffs are the middle of a smooth edge, and its single points have its search for lower electronic states. The slab's runs have no spin.", "slab": "The sheet has the bulk crystal's lattice, and one atom is held so that it can't drift. Its cell has 50 C, and one adsorbate on one side, which is 0.77 per nm².", "search": "The learned potential PET-MAD with D3 and another learned potential proposed poses from 240 starts and 48 further moves. DFT took a few steps in 6 trials, and went on to relax 4. The search was for the whole molecule, and didn't look for its reactions, whose products may lie much lower. Starts were put in contact, so a barrier may lie between the gas and a structure here.", "known_errors": "Against 9 measured energies of hydrocarbons, N₂ and CO on graphite or graphene, r²SCAN+rVV10 passed our check. It missed them by 0.01 eV on average (3% of their mean), and changes between like cases by 0.02 eV (7%). The other methods' errors in the energies were 6% in rev-vdW-DF2 and 6% in RPBE-D3. None of those adsorbates had F, so this case counts as unchecked. In 76 adsorptions of molecules on silicon and, less often, its oxide and nitride, mostly weak ones, the mean differences from our values corrected to CCSD(T) were 8% (0.05 eV) for r²SCAN+rVV10, 10% for rev-vdW-DF2, 12% for ωB97M-V, 15% for RPBE-D3 and 17% for HSE06-D3. In 70 random cases, two searches that were at least as thorough as this one differed by over 0.05 eV in five (by up to 1.2 eV, or about 50%), and in a sixth only one of them found a minimum with the molecule whole. So a lower structure is missed in a few per cent or more. In 25 cases, 1.3 to 2 times the area moved the energy by 0.02 eV on average (1%), and 0.19 at most. In 27 cases on nine crystalline faces, a slab half as thick again moved it by 0.01 eV on average (1%) and 0.08 at most, but on rutile TiO₂(110) the thickness moved it by up to 0.3 eV (12%).", "adsorption_energy_eV": {"r²SCAN+rVV10": -0.35, "rev-vdW-DF2": -0.28, "RPBE-D3": -0.21}, "agreement": "The 3 functionals agree on the sign. They span 0.14 eV, or 40% of r²SCAN+rVV10's value.", "in_r²SCAN+rVV10": {"geometry": {"about": "A bond here is a distance within 0.4 Å of the sum of two covalent radii, or 0.3 Å with H.", "binding": "No atom of it is within bonding distance of the surface, and it has no ordinary hydrogen bond.", "pair_that_comes_nearest_to_a_bond_ang": {"adsorbate F to surface C": 3.07}, "height_of_its_lowest_F_over_the_outermost_C_ang": 2.91, "largest_move_in_the_slab_but_for_H_ang": {"C": 0.05}, "shortest_distance_to_its_periodic_images_ang": 8.4}, "parts_of_the_energy_eV": {"straining_the_slab": 0.0, "straining_the_adsorbate": 0.01, "joining_the_two_in_those_shapes": -0.36}, "rVV10's_term_within_the_whole_eV": -0.26, "bader_charges_e": {"net_on_the_adsorbate's_atoms": -0.03}, "dipole_of_the_free_adsorbate_debye": 0.0, "work_function_clean_and_covered_eV": [4.27, 4.24], "structure": {"about": "In Å, from the slab's nearest atom, with z along the outward normal.", "cell_ang": [[12.274, 0.0, 0.0], [-6.137, 10.629, 0.0], [0.0, 0.0, 21.0]], "adsorbate": ["F -1.62 4.16 5.10", "C -1.20 3.44 4.05", "F -1.55 4.04 2.91", "C -1.60 1.92 4.10", "F -2.20 1.57 5.25", "F -2.31 1.50 3.06", "C -0.07 1.52 4.06", "F 0.28 0.92 2.92", "F 0.35 0.81 5.11", "C 0.32 3.04 4.10", "F 0.93 3.40 5.24", "F 1.04 3.46 3.06"], "nearest_atoms_of_the_slab": ["C 0.00 0.00 0.00", "C -2.46 4.25 -0.02", "C 1.23 0.71 -0.01", "C -1.23 4.96 -0.02", "C -2.46 2.83 -0.01", "C -1.23 0.71 0.00", "C 0.00 2.83 -0.01", "C 1.23 2.12 -0.01", "C -1.23 2.13 -0.01", "C 0.00 4.25 -0.02", "C -2.45 0.00 0.01", "C 1.23 4.96 0.00", "C -3.68 2.13 0.00", "C 2.45 2.83 0.00", "C -3.68 0.71 0.00", "C 2.45 4.25 0.00", "C -3.68 4.96 -0.01", "C 0.00 -1.42 0.02", "C 2.45 0.00 0.00", "C -1.23 6.38 -0.01"]}}, "orbital_levels_from_the_vacuum_eV": {"about": "An empty level within 1.2 eV of the vacuum is left out.", "r²SCAN+rVV10": {"free_adsorbate": {"highest_filled": -8.22, "lowest_empty": -1.9}}}, "runs_below": "They are those on the slab with its adsorbate, and any that ran out of memory. The references' had like inputs, and are left out with their warnings. The first steps were stopped after six on purpose, which the DFT code can call a failure.", "run_times": ["relaxations with a learned potential, and not DFT (62 atoms): 29 s on one shared H100.", "search for poses with the learned potential PET-MAD-S 1.6.0 and D3 (62 atoms): 1,325 s on 16 vCPUs (AMD EPYC).", "r²SCAN+rVV10 first steps from several poses in the DFT code, 2 runs (62 atoms): 322 to 660 s each on 8 vCPUs (Intel Xeon).", "r²SCAN+rVV10 relaxation, 3 runs (62 atoms): 180 to 572 s each on 8 vCPUs (Intel Xeon).", "r²SCAN+rVV10 single point, 2 runs (62 atoms): 94 to 112 s each on 8 vCPUs (AMD EPYC, Intel Xeon).", "rev-vdW-DF2 and RPBE single points (62 atoms): 120 s on 8 vCPUs (AMD EPYC)."]}